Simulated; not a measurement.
{"formula": "La2Ni3PdSi4", "space_group": "P-4m2", "property": "relaxed structure and formation energy", "method": {"name": "r²SCAN", "program": "dft", "known_error": "On alloys and other crystals with few anions or none in our tests, it missed measured formation enthalpies by 0.05 eV per atom and volumes by 1.5% on average. Its competing phases and elements may have used any of our builds. Put on one zero, their energies agreed within 0.13 meV per atom in nine of ten, but about one magnetic run in fifty ended in another state."}, "notes": ["A learned potential took the relaxation's first steps, and DFT finished it. No distortion of lower symmetry was looked for, except any that an order of spins or orbitals brings, so the crystal may be unstable against one.", "The hull is built from a list of measured and predicted phases of these elements, in the same method. Most of those were relaxed by a learned potential and then loosely by DFT, which in a few left the potential's cell as it was.", "In our tests the cohesive energies of 22 transition metals missed by 0.4 eV per atom on average, and a compound carries its elements' errors in proportion.", "The states at the Fermi level are averaged over about 0.1 eV.", "A label such as Ni1 counts that element's sites, in the structure's order.", "Our list of phases has no other structure of this formula, so none was compared."], "values": {"formation_energy_eV_per_atom": -0.815, "energy_above_hull_meV_per_atom": 12, "cohesive_energy_eV_per_atom": 5.27, "band_gap_eV": 0.0, "states_at_fermi_level_per_eV_per_atom": 0.59, "unenhanced_sommerfeld_coefficient_mJ_per_K2_per_mol_of_atoms": 1.39, "density_g_per_cm3": 6.73, "volume_Å3_per_atom": 16.6, "magnetic_order": "none", "dimensions_of_bonding": 3, "is_polar": false, "nearest_neighbours_Å": {"Ni–Si": 2.36, "Pd–Si": 2.43, "La–Si": 3.14}, "neighbours": {"La": "8 Si (4 at 3.14 and 4 at 3.16 Å), 6 Ni (4 at 3.15 and 2 at 3.26 Å) and 2 Pd at 3.26 Å", "Ni1": "4 Si at 2.43 Å, 4 Pd at 2.91 Å and 4 La at 3.26 Å", "Ni2": "5 Si (4 at 2.36 and 1 at 2.44 Å) and 4 La at 3.15 Å", "Pd": "4 Si at 2.43 Å, 4 Ni at 2.91 Å and 4 La at 3.26 Å", "Si1 and Si2": "4 Ni at 2.36 Å, 4 Si at 2.91 Å and 4 La at 3.14 Å", "Si3": "3 Ni (2 at 2.43 and 1 at 2.44 Å), 2 Pd at 2.43 Å and 4 La at 3.16 Å"}, "shortest_distances_of_other_pairs_Å": {"Ni–Ni": 3.72}, "lowest_mixture_of_other_formulas": [{"formula": "LaNi5Si3", "space_group": "Cmcm", "share_of_atoms": 0.54, "formation_energy_eV_per_atom": -0.698, "structure_is_from": "Alexandria"}, {"formula": "La2PdSi3", "space_group": "P6/mmm", "share_of_atoms": 0.36, "formation_energy_eV_per_atom": -0.984, "structure_is_by_analogy": true}, {"formula": "LaPd2Si2", "space_group": "I4/mmm", "share_of_atoms": 0.1, "formation_energy_eV_per_atom": -0.958, "structure_is_from": "the Materials Project"}], "energy_above_that_mixture_meV_per_atom": 12}, "structure": {"cell": {"a": 4.117, "c": 9.793}, "sites": [["La", "2g", 0, 0.5, 0.2576], ["Ni", "1a", 0, 0, 0], ["Ni", "2g", 0, 0.5, 0.6182], ["Pd", "1b", 0.5, 0.5, 0], ["Si", "1c", 0.5, 0.5, 0.5], ["Si", "1d", 0, 0, 0.5], ["Si", "2g", 0, 0.5, 0.8678]], "relaxed_in": "r²SCAN", "before_relaxation": {"source": "a calculated one from the Alexandria database", "space_group": "P-4m2", "cell": {"a": 4.141, "c": 9.787}, "sites": [["La", "2g", 0, 0.5, 0.2574], ["Ni", "1a", 0, 0, 0], ["Ni", "2g", 0, 0.5, 0.6187], ["Pd", "1b", 0.5, 0.5, 0], ["Si", "1c", 0.5, 0.5, 0.5], ["Si", "1d", 0, 0, 0.5], ["Si", "2g", 0, 0.5, 0.8661]]}}, "notes_on_the_results": {"notes": ["The formation energy is relative to double hcp La, ferromagnetic fcc Ni, fcc Pd (ferromagnetic in r²SCAN, unlike the real metal; the moments lower that metal by about 10 meV per Pd atom) and diamond Si.", "The relaxed crystal is itself among the listed phases, one from Alexandria.", "No lower state came from starting with parallel or opposed spins."]}, "run_times": {"relaxation_and_ground_state": ["The learned potential PET-OMat, first guess at the structure, which DFT may not use (10 atoms): 8 s on 4 vCPUs (AMD EPYC).", "r²SCAN single point, 10 runs: from 13 s (10 atoms, 196 k-points, light settings) to 64 s (20 atoms, 100 k-points, spin-polarised, light settings) on 4 vCPUs (AMD EPYC), summing to 4.8 min.", "r²SCAN single point (20 atoms, 128 k-points, spin-polarised, light settings): 23 s on 16 vCPUs (AMD EPYC).", "r²SCAN relaxation (10 atoms, 256 k-points, 5 steps): 12 s on 16 vCPUs (AMD EPYC).", "r²SCAN single point with band energies (10 atoms, 256 k-points, bands at 144 k-points): 15 s on 16 vCPUs (AMD EPYC).", "Together these used 33 vCPU-minutes."]}}